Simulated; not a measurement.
{"property": "hyperfine couplings of a paramagnetic defect, as ESR and ENDOR would see them", "host": "hafnon, HfSiO₄", "formula": "HfSiO4", "defect": "N on a site of O", "symbol": "N_O", "charge": 2, "spin_S": "1/2", "method": "Every coupling is calculated by DFT, and not measured, in the plane-wave PAW program VASP 6.6.1 (a patched build), with the tensors as in Szász, Hornos, Marsman and Gali (Phys. Rev. B 88, 075202). Each is under its method's name: the screened hybrid HSE06; DD-PBE0, an unscreened hybrid with a share of 1/ε∞ = 0.269 of exact exchange (with ε∞ from r²SCAN in our DFT code); the meta-GGA r²SCAN; or the GGA PBEsol. With less exact exchange a trapped carrier tends to spread further. The cell has 180 sites, on r²SCAN's lattice from our DFT code, with the Γ point alone, a cutoff of 400 eV and the PAW files Hf_sv, N, O and Si_GW. The starting structure and the spin came from an earlier search over sites, shapes and spins, in r²SCAN and HSE06 in our DFT code. HSE06 relaxed it at that spin, aiming at forces under 0.05 eV/Å. Each method was then made self-consistent at that one structure and spin, from HSE06's orbitals. The contact term includes VASP's perturbative term for the core's polarisation at N and O, which VASP finds with a GGA's potential in every method. It leaves out the frozen core's polarisation at Hf and Si. No quadrupole coupling is given for Hf, as the field gradient there depends too much on the PAW file or on spin–orbit coupling. The calculation is scalar-relativistic, with no spin–orbit coupling, and so has no g shift and no orbital term. It has no vibrations either. Nuclear spins, moments and abundances are from EasySpin's table, after Stone (IAEA INDC(NDS)-0658 and 0650).", "lab_check": "For nuclei other than transition-metal guests' own, the method passed its check against 73 measured couplings of 45 centres: HSE06's median error in a coupling's size was 7%, with 65 within 30%. DD-PBE0's was 7%, r²SCAN's 10% and PBEsol's 19%. HSE06's median error in 16 measured quadrupole couplings' sizes was 8%, and 58 of 71 centres had the point group of their source's model. Signs weren't checked, and many of the measured values were read from abstracts or from others' tables. Another 8 measured centres have no finished calculation.", "known_error": "In tests in HSE06 on a few centres, the largest coupling of the atom with the most spin changed by up to 7% in a cell twice as large (5 centres, in SiC, AlN, Si₃N₄ and HfO₂), by up to 3% with a higher cutoff and finer grids (9 centres), and by under 1% when relaxed further (10). In the first two of those tests, weaker couplings changed by up to 11% and 6%. All of those were at the Γ point. For five more centres in smaller cells of InGaZnO₄, In₂O₃ and ZnO, three of them at a mean-value point, the higher cutoff and finer grids changed none by over 4%. In narrower gaps the spin reaches further, and the errors are larger: for Se⁺ in Si, in PBEsol, 512 sites on a mesh changed the nearest Si's coupling by about 20%, and a weaker one by over a factor of two. Each PAW file was tested on a few small radicals or free ions, against all-electron X2C in PySCF in the same functional, with the coupling's operator by our own code. Each isotope below has VASP's error in a for the worst test with s-like spin, and for the worst with pure p or d spin, whose a comes from polarisation alone, where there was such a test. Those errors are percentages of the all-electron HSE06 value, and a positive one lies on the side away from zero. With p or d spin, much of r²SCAN's and PBEsol's difference from HSE06 in a is this error in the core's treatment, so b and the atoms' spins compare the functionals more fairly. The field gradients weren't tested in that way. Quadrupole couplings of B, Zn, Ga, Ge and In may be somewhat off. Searching 61 defects again, with three times the random moves, found a lower state at 7 of their 183 stable charges (4%).", "definitions": "Couplings are for H = S·A·I, with the state's whole spin S, and include the sign of the isotope's magnetic moment. The isotropic part a is the contact term. The axial part b is half of the dipolar principal value of largest size, so an axial tensor has a + 2b along its axis and a − b across it. At g = 2, 28.0 MHz splits a line by 1 mT. Vzz is the electric field gradient's principal value of largest size, and η is |Vxx − Vyy|/|Vzz|. In the methods other than HSE06, b and Vzz are from the principal values whose axes lie nearest to HSE06's. An atom's spin is the net spin, in electrons, of all the space that is nearer to it than to any other atom, so a vacancy's is shared among its neighbours. The parts by angular momentum are those within its PAW sphere, which misses much of a diffuse orbital and can take in some of a neighbour's. Places are in Å from the defect's middle. They and the axes are in the Cartesian frame of the primitive cell below. A small v is a vacancy.", "notes": ["The search met a lower state, at this charge or another, in which the host had rearranged further or another defect had formed. That state wasn't taken as a start."], "structure_in_HSE06": {"in_words": "One N lies 0.90 Å from a 3-fold site of O, with 1 O at 1.41 Å, 1 Si at 1.84 Å and 1 Hf at 2.19 Å.", "atoms_as_element_x_y_z_spin": ["N 0.00 0.00 0.00 0.80", "O -0.95 0.61 -0.84 0.07", "Si 1.70 -0.33 -0.61 0.00", "Hf -1.77 -0.51 1.19 -0.01", "O -1.63 -1.68 -0.82 0.05", "Si -1.48 -0.61 -2.01 0.01", "O 1.86 0.85 -1.67 0.01", "O -1.63 1.64 1.40 0.01", "O 2.63 -0.39 0.69 0.01", "O 1.68 -1.61 -1.55 0.02", "O 0.50 2.85 -0.04 0.01", "O -0.36 -0.43 2.89 0.00"]}, "spin_on_all_atoms_by_element": {"HSE06": {"Hf": 0.0, "N": 0.8, "O": 0.19, "Si": 0.01}, "DD-PBE0": {"Hf": 0.0, "N": 0.81, "O": 0.18, "Si": 0.01}, "r²SCAN": {"Hf": -0.01, "N": 0.78, "O": 0.22, "Si": 0.01}, "PBEsol": {"Hf": 0.0, "N": 0.69, "O": 0.29, "Si": 0.01}}, "isotopes": {"¹⁴N": {"I": "1", "γ/2π_MHz/T": 3.078, "Q_barn": 0.02044, "natural_abundance_percent": 99.632, "tests_on_radicals": {"with s-like spin": {"all_electron_a_in_HSE06_MHz": 127, "VASP's_error_percent": {"HSE06": 2, "r²SCAN": 13, "PBEsol": 5}}, "with pure p spin": {"all_electron_a_in_HSE06_MHz": 26.2, "VASP's_error_percent": {"HSE06": 6, "r²SCAN": 67, "PBEsol": 22}}, "VASP's_error_in_b_in_HSE06_percent": 3}}, "¹⁷O": {"I": "5/2", "γ/2π_MHz/T": -5.774, "Q_barn": -0.0256, "natural_abundance_percent": 0.038, "tests_on_radicals": {"with s-like spin": {"all_electron_a_in_HSE06_MHz": -275, "VASP's_error_percent": {"HSE06": 3, "r²SCAN": 15, "PBEsol": 6}}, "with pure p spin": {"all_electron_a_in_HSE06_MHz": -58.8, "VASP's_error_percent": {"HSE06": 5, "r²SCAN": 69, "PBEsol": 19}}, "VASP's_error_in_b_in_HSE06_percent": 2}}, "²⁹Si": {"I": "1/2", "γ/2π_MHz/T": -8.465, "natural_abundance_percent": 4.6832, "tests_on_radicals": {"with s-like spin": {"all_electron_a_in_HSE06_MHz": -416, "VASP's_error_percent": {"HSE06": 1, "r²SCAN": -5, "PBEsol": 2}}, "with pure p spin": {"all_electron_a_in_HSE06_MHz": -145, "VASP's_error_percent": {"HSE06": 3, "r²SCAN": -15, "PBEsol": 8}}, "VASP's_error_in_b_in_HSE06_percent": -1}}, "¹⁷⁷Hf": {"I": "7/2", "γ/2π_MHz/T": 1.728, "Q_barn": 3.37, "natural_abundance_percent": 18.6, "tests_on_radicals": {"with pure d spin": "none", "with s-like spin": {"all_electron_a_in_HSE06_MHz": 511, "VASP's_error_percent": {"HSE06": 10, "r²SCAN": 10, "PBEsol": 12}}, "VASP's_error_in_b_in_HSE06_percent": -7}}}, "about_the_shells": "No symmetry was imposed on the runs. The approximate point group has those of the crystal's operations that keep the nearby atoms within 0.07 Å (0.2 Å in a flexible network, if its bonds match), and the main spins and their couplings within 15%, in HSE06 or on a mesh if one was run. Spins and tensors are averaged over it, since the supercell and its k-point often have less symmetry than the defect. Where they split like nuclei by more than that, the group found is too low. A shell is the nuclei of one element that lie about as far from the defect's middle and whose principal values match within about 5% of the largest, by symmetry or by chance. Its values are their mean, and its place, neighbours and axis are those of one of them. Only the defect's own atoms, those with the most spin and the most strongly coupled are given, and none that lies nearly as close to the defect's image in the next cell. The values are for one frozen structure, whose spin can be gathered on fewer atoms than ESR finds. A real centre that hops or tunnels between like distortions shows their average, and one on another of the host's sites may differ.", "approximate_point_group": "C1", "shells": [{"nucleus": "¹⁴N", "count": 1, "role": "the defect's own and the one with the most spin in HSE06", "place_Å": "0.00 0.00 0.00", "neighbours": "1 O at 1.41 Å, 1 Si at 1.84 Å and 1 Hf at 2.19 Å", "spin_on_each_atom": {"HSE06": 0.803, "DD-PBE0": 0.809, "r²SCAN": 0.777, "PBEsol": 0.695}, "spin_in_its_sphere_in_HSE06": {"s": 0.024, "p": 0.55}, "isotropic_a_MHz": {"HSE06": 38.9, "DD-PBE0": 39.7, "r²SCAN": 63.8, "PBEsol": 24.3}, "core's_part_of_a_in_HSE06_MHz": -42.4, "axial_b_MHz": {"HSE06": 42.5, "DD-PBE0": 42.8, "r²SCAN": 42.3, "PBEsol": 36.5}, "principal_values_in_HSE06_MHz": [124, -4.2, -2.91], "axis_of_b_in_HSE06": "0.25 0.89 0.37", "quadrupole_coupling_eQVzz/h_MHz": {"HSE06": -6.6, "DD-PBE0": -6.65, "r²SCAN": -6.54, "PBEsol": -5.91}, "η_in_HSE06": 0.63}, {"nucleus": "¹⁷O", "count": 1, "place_Å": "-0.95 0.61 -0.84", "from_the_nearest_atom_with_the_most_spin_Å": 1.41, "neighbours": "1 N at 1.41 Å, 1 Si at 1.77 Å and 2 Hf at 2.46 to 2.49 Å", "spin_on_each_atom": {"HSE06": 0.067, "DD-PBE0": 0.066, "r²SCAN": 0.068, "PBEsol": 0.075}, "spin_in_its_sphere_in_HSE06": {"s": 0.002, "p": 0.044}, "isotropic_a_MHz": {"HSE06": -15.4, "DD-PBE0": -15.5, "r²SCAN": -24.2, "PBEsol": -12.3}, "core's_part_of_a_in_HSE06_MHz": 8.25, "axial_b_MHz": {"HSE06": -14.3, "DD-PBE0": -14.2, "r²SCAN": -13.4, "PBEsol": -14.2}, "principal_values_in_HSE06_MHz": [-44.0, -3.45, 1.13], "axis_of_b_in_HSE06": "0.21 0.94 0.27", "quadrupole_coupling_eQVzz/h_MHz": {"HSE06": -12.9, "DD-PBE0": -13.0, "r²SCAN": -12.9, "PBEsol": -11.9}, "η_in_HSE06": 0.58}, {"nucleus": "²⁹Si", "count": 1, "place_Å": "-1.48 -0.61 -2.01", "from_the_nearest_atom_with_the_most_spin_Å": 2.57, "neighbours": "4 O at 1.60 to 1.77 Å", "spin_on_each_atom": {"HSE06": 0.01, "DD-PBE0": 0.01, "r²SCAN": 0.011, "PBEsol": 0.012}, "spin_in_its_sphere_in_HSE06": {"s": 0.003, "p": 0.007, "d": 0.002}, "isotropic_a_MHz": {"HSE06": -23.6, "DD-PBE0": -23.7, "r²SCAN": -25.5, "PBEsol": -23.6}, "axial_b_MHz": {"HSE06": -3.49, "DD-PBE0": -3.47, "r²SCAN": -3.46, "PBEsol": -3.5}, "principal_values_in_HSE06_MHz": [-30.5, -20.6, -19.6], "axis_of_b_in_HSE06": "0.32 0.66 0.68"}, {"nucleus": "¹⁷O", "count": 1, "place_Å": "-1.63 -1.68 -0.82", "from_the_nearest_atom_with_the_most_spin_Å": 2.48, "neighbours": "1 Si at 1.60 Å and 2 Hf at 2.14 to 2.33 Å", "spin_on_each_atom": {"HSE06": 0.051, "DD-PBE0": 0.049, "r²SCAN": 0.059, "PBEsol": 0.075}, "spin_in_its_sphere_in_HSE06": {"s": 0.001, "p": 0.044}, "isotropic_a_MHz": {"HSE06": -7.32, "DD-PBE0": -7.42, "r²SCAN": -10.6, "PBEsol": -5.01}, "core's_part_of_a_in_HSE06_MHz": 7.49, "axial_b_MHz": {"HSE06": -9.17, "DD-PBE0": -8.94, "r²SCAN": -10.4, "PBEsol": -12.3}, "principal_values_in_HSE06_MHz": [-25.7, 2.02, 1.69], "axis_of_b_in_HSE06": "0.89 0.09 0.45", "quadrupole_coupling_eQVzz/h_MHz": {"HSE06": -2.95, "DD-PBE0": -2.97, "r²SCAN": -2.76, "PBEsol": -2.61}, "η_in_HSE06": 0.77}, {"nucleus": "²⁹Si", "count": 1, "place_Å": "1.70 -0.33 -0.61", "from_the_nearest_atom_with_the_most_spin_Å": 1.84, "neighbours": "3 O at 1.59 to 1.60 Å and 1 N at 1.84 Å", "spin_on_each_atom": {"HSE06": 0.0, "DD-PBE0": 0.0, "r²SCAN": -0.003, "PBEsol": 0.001}, "spin_in_its_sphere_in_HSE06": {"s": -0.003, "p": -0.007, "d": 0.002}, "isotropic_a_MHz": {"HSE06": 22.3, "DD-PBE0": 22.6, "r²SCAN": 23.9, "PBEsol": 19.4}, "axial_b_MHz": {"HSE06": 0.14, "DD-PBE0": 0.14, "r²SCAN": 0.28, "PBEsol": 0.15}, "principal_values_in_HSE06_MHz": [22.6, 22.3, 22.1], "axis_of_b_in_HSE06": "0.80 0.53 -0.28"}, {"nucleus": "¹⁷⁷Hf", "count": 1, "place_Å": "-1.77 -0.51 1.19", "from_the_nearest_atom_with_the_most_spin_Å": 2.19, "neighbours": "7 O at 2.01 to 2.46 Å and 1 N at 2.19 Å", "spin_on_each_atom": {"HSE06": -0.007, "DD-PBE0": -0.007, "r²SCAN": -0.008, "PBEsol": -0.006}, "spin_in_its_sphere_in_HSE06": {"d": -0.008}, "isotropic_a_MHz": {"HSE06": -12.6, "DD-PBE0": -12.8, "r²SCAN": -13.9, "PBEsol": -10.3}, "axial_b_MHz": {"HSE06": -0.6, "DD-PBE0": -0.63, "r²SCAN": -0.57, "PBEsol": -0.44}, "principal_values_in_HSE06_MHz": [-13.8, -12.6, -11.4]}, {"nucleus": "¹⁷O", "count": 1, "place_Å": "1.68 -1.61 -1.56", "from_the_nearest_atom_with_the_most_spin_Å": 2.8, "neighbours": "1 Si at 1.60 Å and 2 Hf at 2.14 to 2.31 Å", "spin_on_each_atom": {"HSE06": 0.024, "DD-PBE0": 0.023, "r²SCAN": 0.03, "PBEsol": 0.038}, "spin_in_its_sphere_in_HSE06": {"s": 0.001, "p": 0.022}, "isotropic_a_MHz": {"HSE06": -3.66, "DD-PBE0": -3.72, "r²SCAN": -4.9, "PBEsol": -2.7}, "core's_part_of_a_in_HSE06_MHz": 3.62, "axial_b_MHz": {"HSE06": -4.61, "DD-PBE0": -4.48, "r²SCAN": -5.57, "PBEsol": -6.47}, "principal_values_in_HSE06_MHz": [-12.9, 1.01, 0.88], "axis_of_b_in_HSE06": "0.86 -0.24 -0.46", "quadrupole_coupling_eQVzz/h_MHz": {"HSE06": -2.82, "DD-PBE0": -2.84, "r²SCAN": -2.59, "PBEsol": -2.38}, "η_in_HSE06": 0.81}, {"nucleus": "¹⁷⁷Hf", "count": 1, "place_Å": "-1.56 2.99 -0.44", "from_the_nearest_atom_with_the_most_spin_Å": 3.4, "neighbours": "8 O at 2.03 to 2.49 Å", "spin_on_each_atom": {"HSE06": 0.004, "DD-PBE0": 0.004, "r²SCAN": 0.005, "PBEsol": 0.005}, "spin_in_its_sphere_in_HSE06": {"p": 0.001, "d": 0.003}, "isotropic_a_MHz": {"HSE06": 5.31, "DD-PBE0": 5.34, "r²SCAN": 5.46, "PBEsol": 5.45}, "axial_b_MHz": {"HSE06": 1.02, "DD-PBE0": 1.01, "r²SCAN": 1.04, "PBEsol": 1.19}, "principal_values_in_HSE06_MHz": [7.35, 4.33, 4.26], "axis_of_b_in_HSE06": "-0.16 0.98 0.10"}], "agreement_between_methods": {"about": "Each is against HSE06. The overlap is 1 − Σ|s − s′|/Σ(|s| + |s′|) over all atoms, and is 1 where their spins are the same. The counts and the mean are over the shells above that have a principal value of 5 MHz or more in HSE06, and the mean is of the changes' sizes, in the principal value whose axis lies nearest to that of HSE06's largest. DD-PBE0 has nearly HSE06's share of exact exchange in this host, so their agreement is little test.", "DD-PBE0": {"overlap_of_the_atoms'_spins": 0.99, "shells_with_the_same_sign_of_a": "8 of 8", "same_strongest_shell": true, "mean_change_in_the_largest_principal_value_percent": 1}, "r²SCAN": {"overlap_of_the_atoms'_spins": 0.97, "shells_with_the_same_sign_of_a": "8 of 8", "same_strongest_shell": true, "mean_change_in_the_largest_principal_value_percent": 14}, "PBEsol": {"overlap_of_the_atoms'_spins": 0.89, "shells_with_the_same_sign_of_a": "8 of 8", "same_strongest_shell": true, "mean_change_in_the_largest_principal_value_percent": 13}}, "host_crystal": {"space_group": "I4_1/amd", "primitive_cell_Å": ["3.2906 3.2906 2.9854", "-3.2906 -3.2906 2.9854", "3.2906 -3.2906 -2.9854"], "supercell_matrix": [[3, 1, 1], [-1, 0, 2], [-2, -3, -2]], "nearest_image_Å": 13.7}, "run_times": ["a rough start in PBEsol or PBEsol+U, an HSE06 relaxation, and the couplings in HSE06 and then in the three other methods, in VASP (180 atoms): 7,653 s on 16 vCPUs (Intel Xeon)."]}